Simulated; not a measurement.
{"formula": "NaErO2", "space_group": "C2/c", "property": "electric field gradients and quadrupole couplings", "method": {"name": "r²SCAN", "program": "our DFT code", "known_error": "In our tests on 74 crystals, 83 quadrupole couplings of various elements lay typically 10% from the measured ones, and within 25% four times in five, though small ones can be far off."}, "notes": ["The gradients are for atoms at rest. Vzz is the tensor's principal value of largest size. A coupling is the size of eQVzz/h, for the isotope's tabulated quadrupole moment Q (Stone, IAEA, INDC(NDS)-0833, 2021). A site's number counts its element's sites in the structure's order.", "Any hyperfine field from the 4f moments of Er is left out.", "The remaining notes are on the crystal's structure and ground state.", "Er is calculated as trivalent, with its 4f electrons held in the core, so their moment and levels are left out. Its PAW file is pslibrary's, regenerated with an added f projector that was set by agreement with VASP.", "The gap in r²SCAN is usually too narrow, but the 4f levels that are left out, above all Pr's and Tb's, can really lie inside a wide gap, and make the real one narrower still."], "caution": "Some of these results are doubtful; see the notes after them.", "values": {"sites": {"Na1": {"Vzz_1e21_V_per_m2": 1.51, "asymmetry": 0.29, "Vzz_axis": "at 84° to its shortest bond (to O)", "isotope": "23Na", "quadrupole_coupling_size_MHz": 3.78, "highest_NQR_line_MHz": 1.92}, "Na2": {"Vzz_1e21_V_per_m2": 1.47, "asymmetry": 0.28, "Vzz_axis": "at 87° to its shortest bond (to O)", "isotope": "23Na", "quadrupole_coupling_size_MHz": 3.7, "highest_NQR_line_MHz": 1.88}, "Er1": {"Vzz_1e21_V_per_m2": null}, "Er2": {"Vzz_1e21_V_per_m2": null}, "O1": {"Vzz_1e21_V_per_m2": -0.73, "asymmetry": 0.78, "isotope": "17O", "quadrupole_coupling_size_MHz": 0.449, "highest_NQR_line_MHz": 0.123}, "O2": {"Vzz_1e21_V_per_m2": -0.85, "asymmetry": 0.83, "isotope": "17O", "quadrupole_coupling_size_MHz": 0.528, "highest_NQR_line_MHz": 0.144}}}, "structure": {"cell": {"a": 6.565, "b": 13.037, "c": 5.847, "beta": 122.92}, "sites": [["Na", "4e", 0, 0.0557, 0.25], ["Na", "4e", 0, 0.8198, 0.25], ["Er", "4e", 0, 0.3067, 0.25], ["Er", "4e", 0, 0.5672, 0.25], ["O", "8f", 0.2056, 0.4365, 0.2082], ["O", "8f", 0.2296, 0.3119, 0.7099]], "relaxed_in": "r²SCAN", "starting_structure": "a measured one from the Crystallography Open Database"}, "ground_state": {"method": "r²SCAN", "program": "our DFT code", "energy_above_hull_meV_per_atom": 0, "magnetic_order_without_4f_moments": "none"}, "notes_on_the_results": {"notes": ["In 10²¹ V/m², Vzz comes out as +3.56 (asymmetry 0.48) at Er1 and +13.6 (asymmetry 0.79) at Er2. That isn't given as a value, since the 4f electrons are frozen as a round shell, which leaves out their own gradient.", "Where the asymmetry is near 1, Vzz's sign and axis say little."]}, "run_times": {"this_property": ["Our DFT code, r²SCAN single point with electric field gradients (16 atoms, 180 k-points): 7 s on 16 vCPUs (AMD EPYC)."]}}